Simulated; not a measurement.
{"formula": "C12H6CdF2N2O4", "space_group": "C2/c", "property": "refractive index and optical absorption", "method": {"name": "r²SCAN+rVV10 by independent particles, moved to HSE06's gap, without excitons, local fields, phonons or spin–orbit coupling", "program": "dft", "known_error": "In our tests on 54 crystals with direct gaps over 1.2 eV, it missed the refractive index measured below the gap by 3% on average, while Abbe numbers were about a quarter too high, and absorption near the edge was often only half the measured."}, "notes": ["Local fields, which are strong in a molecule or a molecular ion, would lower the index most along its bonds, and can halve the birefringence, though they hardly changed a carbonate's.", "Coordinates of k are in the reciprocal axes of the conventional cell.", "The remaining notes are on the crystal's structure and ground state.", "The gap in r²SCAN+rVV10 is typically 20 to 30% too narrow, by our tests."], "caution": "The crystal's structure or ground state is in some doubt; see the notes after the results.", "values": {"refractive_index_at_long_wavelengths": 1.76, "electronic_permittivity": 3.11, "refractive_index_at_589_nm": 1.8, "refractive_index_at_589_nm_by_polarisation": {"along b": 1.59, "at 30° from c": 1.85, "at 55° from a": 1.94}, "birefringence_at_long_wavelengths": 0.314, "birefringence_at_589_nm": 0.348, "abbe_number": 28, "onset_of_direct_absorption_at_1_per_μm_eV": 4.87, "onset_above_band_gap_eV": 0.22, "onset_of_direct_absorption_at_10_per_μm_eV": 5.13, "direct_absorption_at_589_nm_per_μm": 0, "efficiency_of_an_ideal_solar_cell_0.5_μm_thick_by_direct_absorption_percent": 0.0}, "structure": {"cell": {"a": 15.436, "b": 8.764, "c": 8.989, "beta": 114.13}, "sites": [["Cd", "4e", 0, 0.118, 0.25], ["C", "8f", 0.0718, 0.3129, 0.0118], ["C", "8f", 0.1343, 0.3864, 0.9611], ["C", "8f", 0.1412, 0.1213, 0.6558], ["C", "8f", 0.1915, 0.2829, 0.2677], ["C", "8f", 0.2278, 0.4103, 0.0649], ["C", "8f", 0.2428, 0.1427, 0.7759], ["O", "8f", 0.0831, 0.0817, 0.713], ["O", "8f", 0.1228, 0.1486, 0.508], ["N", "8f", 0.1009, 0.2614, 0.1644], ["H", "8f", -0.0008, 0.292, 0.9282], ["H", "8f", 0.2109, 0.2384, 0.3889], ["H", "8f", 0.2226, 0.0333, 0.9744], ["F", "8f", 0.1028, 0.4316, 0.8051]], "relaxed_in": "r²SCAN+rVV10", "starting_structure": "a measured one from the Crystallography Open Database"}, "ground_state": {"method": "r²SCAN+rVV10", "program": "dft", "energy_above_hull_meV_per_atom": 282, "magnetic_order": "none"}, "notes_on_the_results": {"notes": ["Every transition is moved up by 1.22 eV, which makes the least direct gap 4.71 eV, as in HSE06. The band gap in HSE06 is 4.65 eV, and without phonons nothing is absorbed between the two.", "The transition across r²SCAN+rVV10's least direct gap, at a point near k = (1, 0.02, −0.12), is forbidden or nearly so: its Kane energy 2|p|²/m is under 0.01 eV. The first transition at that point whose mean Kane energy is 1 eV or more lies 0.55 eV higher.", "Some polarisation reaches 1 per μm at 4.84 eV, and at 4.98 eV all of them do, a spread of 0.14 eV. The first polarisation lies at 51° from a and the last at 22° from c, 85° apart.", "Up to 12 eV, the mean ε₂, smoothed by 0.1 eV, has peaks of 4.3 at 5.5 eV, 4.2 at 6.4 eV and 1.9 at 8.5 eV.", "The onsets share the error of HSE06's gap. In our tests on crystals other than halides to which it gave 4 to 6 eV, HSE06 missed 14 measured band gaps by 0.4 eV on average, nearly always too narrow, and 28 edges of absorption by as much, either way.", "The remaining notes are on the crystal's structure and ground state.", "Its volume ends 6% smaller and its cell's b ends 7% shorter than in the measured structure from which it began."]}, "run_times": {"this_property": ["HSE06 single point with band energies (54 atoms, 12 k-points, bands at 6 k-points): 40 s on 16 vCPUs (AMD EPYC).", "r²SCAN+rVV10 single point with independent-particle optics (54 atoms, 30 k-points, 255 bands, k·p interpolation between the k-points): 59 s on 16 vCPUs (AMD EPYC).", "r²SCAN+rVV10 single point with independent-particle optics (54 atoms, 30 k-points, 1 k-point for the optics, 77 empty bands): 34 s on 16 vCPUs (AMD EPYC).", "Together these used 35 vCPU-minutes."]}}